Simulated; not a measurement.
{"formula": "Zr3Fe2Co", "space_group": "P4/mmm", "property": "relaxed structure and formation energy", "method": {"name": "r²SCAN", "program": "dft", "known_error": "On magnetic metals in our tests, it missed measured formation enthalpies by 0.08 eV per atom and volumes by 2% on average. Its competing phases and elements may have used any of our builds. Put on one zero, their energies agreed within 0.13 meV per atom in nine of ten, but about one magnetic run in fifty ended in another state."}, "notes": ["A learned potential took the relaxation's first steps, and DFT finished it. No distortion of lower symmetry was looked for, except any that an order of spins or orbitals brings, so the crystal may be unstable against one.", "The hull is built from a list of measured and predicted phases of these elements, in the same method. Most of those were relaxed by a learned potential and then loosely by DFT, which in a few left the potential's cell as it was.", "In our tests the cohesive energies of 22 transition metals missed by 0.4 eV per atom on average, and a compound carries its elements' errors in proportion.", "The states at the Fermi level are averaged over about 0.1 eV.", "A label such as Zr1 counts that element's sites, in the structure's order.", "The formation energy is relative to ω-Zr (lower in r²SCAN than its usual form), ferromagnetic bcc Fe and ferromagnetic fcc Co (lower in r²SCAN than its usual form).", "Our list of phases has no other structure of this formula, so none was compared.", "r²SCAN puts the magnetic metals Cr, Fe and Co too low in energy beside many of their compounds, so one that has been made can seem unstable, most of all where that element is among its competing phases. In our tests, the formation energies of CoSb, Co₂P, Zr₂Co, HfCo₂, FeGe, FeSi and Cr₃Si lay about 0.1 to 0.2 eV per atom above measured ones, but those of Pt's alloys with Cr or Fe (CrPt₃, FePt, FePt₃ and Fe₃Pt) lay about as far below.", "r²SCAN can give a metal moments that are too large, or that the real one lacks, and can choose the wrong order."], "values": {"formation_energy_eV_per_atom": -0.125, "energy_above_hull_meV_per_atom": 80, "cohesive_energy_eV_per_atom": 5.31, "band_gap_eV": 0.0, "states_at_fermi_level_per_eV_per_atom": 0.76, "unenhanced_sommerfeld_coefficient_mJ_per_K2_per_mol_of_atoms": 1.78, "density_g_per_cm3": 7.47, "volume_Å3_per_atom": 16.45, "magnetic_order": "ferrimagnetic", "kind_of_order_is_decided_in_this_method": true, "net_moment_μB_per_formula_unit": 2.04, "dimensions_of_bonding": 3, "is_polar": false, "nearest_neighbours_Å": {"Zr–Fe": 2.75, "Zr–Co": 2.79}, "neighbours": {"Zr1": "8 Fe at 2.78 Å and 6 Zr (2 at 3.19 and 4 at 3.20 Å)", "Zr2": "4 Fe at 2.75 Å, 4 Co at 2.79 Å and 6 Zr (1 at 3.19, 4 at 3.20 and 1 at 3.25 Å)", "Fe": "8 Zr (4 at 2.75 and 4 at 2.78 Å), 1 Co at 3.20 Å and 5 Fe (4 at 3.20 and 1 at 3.25 Å)", "Co": "8 Zr at 2.79 Å, 2 Fe at 3.20 Å and 4 Co at 3.20 Å"}, "lowest_mixture_of_other_formulas": [{"formula": "ZrFe2", "space_group": "Fd-3m", "share_of_atoms": 0.5, "formation_energy_eV_per_atom": -0.199, "structure_is_from": "the Materials Project"}, {"formula": "ZrCo", "space_group": "Pm-3m", "share_of_atoms": 0.333, "formation_energy_eV_per_atom": -0.318, "structure_is_from": "the Materials Project"}, {"formula": "Zr", "share_of_atoms": 0.167}], "energy_above_that_mixture_meV_per_atom": 80}, "structure": {"cell": {"a": 3.201, "c": 9.637}, "sites": [["Zr", "1a", 0, 0, 0], ["Zr", "2g", 0, 0, 0.3312], ["Fe", "2h", 0.5, 0.5, 0.1684], ["Co", "1d", 0.5, 0.5, 0.5]], "relaxed_in": "r²SCAN", "before_relaxation": {"source": "a guess, made by putting other elements into a known structure and scaling its cell", "space_group": "P4/mmm", "cell": {"a": 3.181, "c": 9.468}, "sites": [["Zr", "1a", 0, 0, 0], ["Zr", "2g", 0, 0, 0.3243], ["Fe", "2h", 0.5, 0.5, 0.1665], ["Co", "1d", 0.5, 0.5, 0.5]]}}, "run_times": {"relaxation_and_ground_state": ["The learned potential PET-OMat, first guess at the structure, which DFT may not use (6 atoms): 8 s on 4 vCPUs (AMD EPYC).", "r²SCAN single point, 5 runs (spin-polarised): from 14 s (6 atoms, 100 k-points) to 3.4 min (12 atoms, 192 k-points, light settings) on 4 vCPUs (AMD EPYC), summing to 6.9 min.", "r²SCAN relaxation, 6 runs (spin-polarised): from 14 s (6 atoms, 392 k-points, 7 steps) to 54 s (24 atoms, 96 k-points, 5 steps) on 16 vCPUs (AMD EPYC), summing to 2.9 min.", "r²SCAN single point, 20 runs: from 7 s (6 atoms, 324 k-points, light settings) to 33 s (12 atoms, 200 k-points, spin-polarised, light settings) on 4 vCPUs (AMD EPYC), summing to 7.0 min.", "r²SCAN single point, 4 runs (spin-polarised): from 19 s (12 atoms, 512 k-points) to 87 s (24 atoms, 256 k-points) on 16 vCPUs (AMD EPYC), summing to 2.9 min.", "r²SCAN single point with band energies (6 atoms, 1,024 k-points, bands at 211 k-points, spin-polarised): 15 s on 16 vCPUs (AMD EPYC).", "Together these used 2.5 vCPU-hours."]}}